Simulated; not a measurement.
{"material": "amorphous B₂O₃ on monolayer WS₂", "family": "amorphous insulators on monolayer channels", "design": {"channel": "WS2", "host": "B", "guest": null, "share": 0.4, "nitrogen": 0}, "what": "one periodic stack of amorphous B₂O₃ and monolayer WS₂, with two interfaces", "formula": "W12B58H8O91S24", "method": "A stack is periodic, with one perfect trigonal prismatic sheet of 12 formula units between the two faces of a film of the insulator. The film was melted and quenched alone by the learned potential PET-MAD, with every mass set to 25 u, and four hydrogens on each face, which extra anions balance (two H₂O in an oxide). Restraints kept it within 21 Å, the anions apart, and each hydrogen on an anion near its face. That potential, with D3's dispersion, laid the sheet on the film and set the stack's height. Then r²SCAN+rVV10 relaxed its atoms for up to about eight steps at Γ, and r²SCAN at one other k-point lined up the sheet and the film's middle by the potentials at their atoms. The insulator's edges are medians over 6 cells of the glass alone, which PET-MAD quenched and r²SCAN relaxed. They are from PBE0 with 1/ε∞ of exact exchange, in one snapshot of PET-MAD's zero-point and 300 K vibrations. The sheet is cut from the 2H crystal, as r²SCAN+rVV10 relaxes that. Its edges are the free sheet's in HSE06, each moved as spin–orbit coupling moves r²SCAN's. The code is our DFT code, but for the crystal, the spin–orbit shifts and the glass's ε∞, which are VASP's. VASP is version 6.6.1, in our patched build r9 for the channel, and its unpatched build for the permittivity. Stacks and cells of the glass are tested by their structures, with limits of our own, and those that fail are left out of the means. A stack fails if its film flew apart in the melt, if its film is polarised, if it holds a molecule of N₂, or if it partly crystallised. A cell of the glass fails for either of the last two reasons, and also counts as partly crystallised if neighbouring cations' bond-order vectors q₆ overlap by over 0.5 on average. One with a bond between two anions is also run in r²SCAN on 2×2×2 k-points, and fails unless it has a gap of at least 0.5 eV there. Any that fail several tests are counted under only one. The method's own check against measurements was made without these tests. A film counts as polarised if its ions' formal charges, such as −2 for O, add up to a dipole of over 15 e Å, or if its potential varies by over 1 eV with depth. That potential is r²SCAN's at the atoms, less the bulk glass's, averaged over each of six layers 3 Å deep, and without the part that the two surfaces share in the median of this design's films. In 2 of the 6 cells of the glass that count, the relaxation stopped with a force of over 0.1 eV/Å left. The largest is 0.24 eV/Å. In 1 of the 6 cells of the glass that count, the conduction edge passes over a different number of empty levels in the snapshot than at rest, so its shift with the vibrations is partly a change of level.", "check_against_measurements": {"summary": "This method failed its check, against 20 barriers for holes by photoemission on MoS₂ and WS₂ of one or more layers. A change of insulator was 1.31 eV off (root mean square), where 0.5 was allowed and predicting no change gives 1.28. The values were 1.0 eV off, and the worst, one each of TiO₂ and ZnO, 2.5 eV. Three changes of channel on silica were 0.95 eV off, against 0.57. Six conduction edges by internal photoemission were from 0.4 eV too low to 1.4 eV too high. These figures are from before hydrogen was tethered to the anions in the melt. The channel's gap, which the barrier for electrons subtracts, is unchecked, as are the density, the permittivity and the bonds.", "properties": {}}, "caveats": ["A stack has a gap if r²SCAN gives it over 0.3 eV at its one k-point. The others are averaged in, and the mean is unsound if they are the majority.", "By our own rule, a cell is partly crystallised if its cations' strongest Bragg peak is over half a perfect crystal's. Glassy ones have 0.15 to 0.4 of it, and some lie between.", "The hybrid's gaps of these glasses can miss those of real films by about 2 eV either way. Silica's is 9.9 eV against a measured 8.9 (Afanas'ev and Stesmans, 2000).", "The quick quench leaves defects in some films, such as molecules of water, or silicon with under four anions."], "caution": "Some of these results are doubtful; see the notes after them.", "this_stack": {"electron_barrier_ev": 3.255, "hole_barrier_ev": 5.038, "r2scan_gap_at_one_k_point_ev": 2.478}, "mean_of_all_stacks": {"electron_barrier_ev": 3.292, "hole_barrier_ev": 5.002, "percent_with_a_gap": 100.0}, "stacks_in_the_mean": "9 of 16", "partly_crystallised": false, "strongest_bragg_peak_of_the_cations": 0.136, "closest_pair_across_without_hydrogen": {"atoms": "S–O", "angstrom": 3.08}, "hydrogens_on_no_anion": 0, "oxygens_with_two_or_more_hydrogens": 1, "quench_ps": 14.7, "structure_from_learned_potential": {"lattice_angstrom": [[10.97, 0.0, 0.0], [-5.485, 9.5, 0.0], [0.0, 0.0, 28.922]], "sites_fractional": [["W", 0.1703, 0.6672, 0.0517], ["S", 0.8375, 0.3345, 0.9979], ["S", 0.8361, 0.3334, 0.1061], ["W", 0.337, 0.0013, 0.0511], ["S", 0.0024, 0.6659, 0.9982], ["S", 0.0038, 0.6683, 0.1058], ["W", 0.1698, 0.1672, 0.0515], ["S", 0.8369, 0.8334, 0.9974], ["S", 0.8367, 0.8334, 0.1055], ["W", 0.3367, 0.5006, 0.0515], ["S", 0.0032, 0.1673, 0.9975], ["S", 0.003, 0.1663, 0.1059], ["W", 0.5026, 0.8332, 0.0509], ["S", 0.1695, 0.4999, 0.9977], ["S", 0.1706, 0.5011, 0.106], ["W", 0.5033, 0.3337, 0.0514], ["S", 0.17, 0.0013, 0.9973], ["S", 0.171, 0.0015, 0.1052], ["W", 0.6698, 0.6672, 0.0515], ["S", 0.3364, 0.3335, 0.9976], ["S", 0.3369, 0.334, 0.1053], ["W", 0.837, 0.0003, 0.0515], ["S", 0.5035, 0.6663, 0.9971], ["S", 0.5034, 0.6681, 0.1051], ["W", 0.6701, 0.1675, 0.0515], ["S", 0.3357, 0.8338, 0.997], ["S", 0.3372, 0.8349, 0.1052], ["W", 0.8367, 0.4999, 0.0522], ["S", 0.5042, 0.1681, 0.9973], ["S", 0.5033, 0.1676, 0.1055], ["W", 0.004, 0.8346, 0.0515], ["S", 0.671, 0.5005, 0.9978], ["S", 0.6695, 0.5007, 0.1056], ["W", 0.0033, 0.3333, 0.0521], ["S", 0.6706, 0.001, 0.9973], ["S", 0.6686, 0.9992, 0.1047], ["O", 0.1987, 0.0775, 0.4653], ["B", 0.1262, 0.0661, 0.3152], ["B", 0.9242, 0.7505, 0.8842], ["O", 0.0587, 0.1409, 0.3125], ["B", 0.5931, 0.0584, 0.5095], ["B", 0.6211, 0.492, 0.772], ["O", 0.1869, 0.5583, 0.6501], ["O", 0.0171, 0.8105, 0.7855], ["O", 0.7184, 0.4363, 0.4956], ["B", 0.0199, 0.2427, 0.5719], ["B", 0.3922, 0.8226, 0.3106], ["B", 0.5038, 0.5435, 0.6815], ["B", 0.8328, 0.5624, 0.8239], ["O", 0.9567, 0.2279, 0.6935], ["B", 0.4656, 0.5691, 0.8032], ["B", 0.5346, 0.4696, 0.2138], ["O", 0.423, 0.1533, 0.8858], ["O", 0.3926, 0.3714, 0.2121], ["B", 0.935, 0.0837, 0.8113], ["O", 0.1927, 0.1426, 0.2158], ["B", 0.0713, 0.9875, 0.4836], ["O", 0.256, 0.3099, 0.4439], ["B", 0.5924, 0.6339, 0.4519], ["B", 0.5595, 0.7298, 0.3109], ["O", 0.6257, 0.4241, 0.2238], ["O", 0.1489, 0.0274, 0.8261], ["B", 0.2349, 0.5749, 0.3355], ["B", 0.6895, 0.4847, 0.5975], ["O", 0.4625, 0.9515, 0.5195], ["O", 0.25, 0.2226, 0.8792], ["O", 0.6392, 0.6585, 0.6834], ["O", 0.9578, 0.1356, 0.6022], ["O", 0.0936, 0.6139, 0.5871], ["O", 0.425, 0.5117, 0.846], ["O", 0.7649, 0.0397, 0.6538], ["O", 0.8866, 0.6198, 0.8666], ["O", 0.1622, 0.3265, 0.5729], ["B", 0.575, 0.3686, 0.6975], ["O", 0.8522, 0.3317, 0.4774], ["O", 0.6929, 0.853, 0.2102], ["O", 0.8712, 0.0203, 0.2601], ["B", 0.9985, 0.8527, 0.5581], ["B", 0.7564, 0.6669, 0.6642], ["B", 0.9864, 0.8372, 0.6412], ["O", 0.9979, 0.2718, 0.2628], ["O", 0.9435, 0.8613, 0.5998], ["O", 0.4831, 0.3883, 0.9013], ["O", 0.1749, 0.4239, 0.7142], ["B", 0.9437, 0.2975, 0.4964], ["O", 0.9371, 0.2717, 0.543], ["B", 0.9673, 0.7656, 0.2099], ["O", 0.385, 0.9431, 0.313], ["B", 0.0368, 0.9399, 0.7988], ["B", 0.7203, 0.0472, 0.7732], ["B", 0.3547, 0.8735, 0.548], ["B", 0.5741, 0.8196, 0.81], ["O", 0.1329, 0.4494, 0.3186], ["B", 0.3401, 0.1492, 0.3666], ["O", 0.6303, 0.7038, 0.2774], ["O", 0.396, 0.5686, 0.6768], ["O", 0.5351, 0.1074, 0.6133], ["B", 0.6556, 0.5054, 0.5136], ["O", 0.715, 0.3022, 0.8895], ["B", 0.9743, 0.1461, 0.2781], ["B", 0.1947, 0.587, 0.6043], ["O", 0.7201, 0.7494, 0.4406], ["B", 0.1063, 0.4051, 0.2738], ["O", 0.6466, 0.3442, 0.5966], ["O", 0.373, 0.2045, 0.4094], ["B", 0.2222, 0.9058, 0.6801], ["B", 0.8182, 0.8462, 0.4694], ["O", 0.1931, 0.4893, 0.2397], ["B", 0.728, 0.318, 0.4934], ["O", 0.9581, 0.3979, 0.7431], ["B", 0.8172, 0.0462, 0.6105], ["B", 0.7053, 0.755, 0.872], ["O", 0.6692, 0.5443, 0.5593], ["O", 0.5187, 0.8286, 0.3036], ["O", 0.711, 0.5569, 0.8088], ["B", 0.967, 0.5158, 0.7613], ["O", 0.2862, 0.575, 0.5744], ["O", 0.9373, 0.9753, 0.7872], ["O", 0.4153, 0.1657, 0.2241], ["B", 0.1842, 0.3502, 0.4725], ["O", 0.0576, 0.8981, 0.2027], ["O", 0.6977, 0.0262, 0.5015], ["B", 0.1471, 0.1359, 0.8498], ["O", 0.8805, 0.6411, 0.2136], ["B", 0.1254, 0.0097, 0.2338], ["B", 0.7128, 0.2712, 0.2944], ["O", 0.7543, 0.0928, 0.2077], ["B", 0.6353, 0.7234, 0.2305], ["O", 0.7251, 0.9625, 0.5775], ["B", 0.2545, 0.5139, 0.6799], ["O", 0.9926, 0.7274, 0.5475], ["B", 0.5082, 0.51, 0.881], ["O", 0.7488, 0.5618, 0.6365], ["O", 0.0416, 0.2894, 0.4687], ["B", 0.4212, 0.9834, 0.6265], ["O", 0.2996, 0.5756, 0.3763], ["O", 0.5012, 0.5008, 0.7705], ["O", 0.0472, 0.644, 0.7406], ["O", 0.1194, 0.9798, 0.2791], ["O", 0.6241, 0.6319, 0.8956], ["O", 0.2689, 0.6985, 0.3138], ["O", 0.0457, 0.8257, 0.9081], ["O", 0.6568, 0.8268, 0.8468], ["B", 0.7351, 0.9517, 0.5307], ["O", 0.5917, 0.2685, 0.6757], ["O", 0.1262, 0.8793, 0.6456], ["O", 0.4484, 0.1727, 0.3371], ["O", 0.2597, 0.4568, 0.5036], ["O", 0.8882, 0.7757, 0.6758], ["O", 0.8482, 0.817, 0.8767], ["O", 0.1838, 0.8866, 0.7255], ["O", 0.0628, 0.9677, 0.5304], ["O", 0.5779, 0.6075, 0.2027], ["O", 0.3629, 0.8751, 0.5957], ["O", 0.4726, 0.607, 0.4295], ["O", 0.7273, 0.0838, 0.7284], ["B", 0.0808, 0.7795, 0.7503], ["O", 0.8109, 0.3914, 0.2948], ["B", 0.4781, 0.0829, 0.3145], ["O", 0.8933, 0.4987, 0.8011], ["O", 0.5805, 0.5444, 0.4862], ["O", 0.361, 0.9666, 0.6693], ["B", 0.1056, 0.7081, 0.5542], ["B", 0.0296, 0.3525, 0.7166], ["B", 0.3842, 0.2515, 0.8881], ["B", 0.2372, 0.4536, 0.5496], ["B", 0.7711, 0.9893, 0.2266], ["O", 0.0373, 0.1607, 0.8431], ["B", 0.4367, 0.6169, 0.3856], ["B", 0.271, 0.1956, 0.4395], ["O", 0.613, 0.1901, 0.5033], ["O", 0.5948, 0.9386, 0.7887], ["O", 0.7818, 0.8676, 0.5132], ["O", 0.2257, 0.7875, 0.5289], ["B", 0.3373, 0.229, 0.2175], ["O", 0.5356, 0.6581, 0.3511], ["O", 0.4752, 0.6937, 0.7916], ["O", 0.4846, 0.4095, 0.6799], ["O", 0.2019, 0.0786, 0.3535], ["B", 0.5903, 0.2414, 0.6295], ["O", 0.9557, 0.9185, 0.4555], ["O", 0.8335, 0.1159, 0.8027], ["O", 0.6482, 0.4221, 0.7384], ["B", 0.8194, 0.1206, 0.6924], ["O", 0.61, 0.1389, 0.2938], ["H", 0.515, 0.2371, 0.2251], ["H", 0.686, 0.0582, 0.183], ["H", 0.1777, 0.4407, 0.2107], ["H", 0.7257, 0.4973, 0.2244], ["H", 0.784, 0.296, 0.8706], ["H", 0.7581, 0.3994, 0.8988], ["H", 0.5249, 0.1951, 0.8888], ["H", 0.103, 0.7823, 0.9096]]}, "structure_after_r2scan": {"lattice_angstrom": [[10.97, 0.0, 0.0], [-5.485, 9.5, 0.0], [0.0, 0.0, 28.922]], "sites_fractional": [["W", 0.1384, 0.6544, 0.0511], ["S", 0.8048, 0.3211, 0.9968], ["S", 0.8048, 0.3201, 0.1056], ["W", 0.3052, 0.9882, 0.0507], ["S", 0.9707, 0.6526, 0.9971], ["S", 0.972, 0.6549, 0.1054], ["W", 0.138, 0.1547, 0.0507], ["S", 0.8049, 0.8207, 0.9966], ["S", 0.8061, 0.8208, 0.1051], ["W", 0.3054, 0.4878, 0.051], ["S", 0.971, 0.1542, 0.9965], ["S", 0.9717, 0.1539, 0.1053], ["W", 0.4713, 0.8205, 0.0508], ["S", 0.1382, 0.4875, 0.9969], ["S", 0.1384, 0.4874, 0.1052], ["W", 0.4715, 0.3209, 0.0509], ["S", 0.1389, 0.9889, 0.9965], ["S", 0.1385, 0.9886, 0.1045], ["W", 0.6384, 0.6543, 0.0511], ["S", 0.305, 0.3213, 0.9966], ["S", 0.3042, 0.3205, 0.1051], ["W", 0.8052, 0.9874, 0.0509], ["S", 0.4718, 0.6541, 0.9966], ["S", 0.4717, 0.6545, 0.1053], ["W", 0.6381, 0.1544, 0.051], ["S", 0.3044, 0.8208, 0.9965], ["S", 0.3053, 0.8217, 0.1051], ["W", 0.8049, 0.4869, 0.0515], ["S", 0.4719, 0.1548, 0.9965], ["S", 0.4712, 0.1543, 0.1053], ["W", 0.9721, 0.8211, 0.0506], ["S", 0.639, 0.4876, 0.9971], ["S", 0.638, 0.4872, 0.1052], ["W", 0.9713, 0.3204, 0.0511], ["S", 0.6385, 0.9877, 0.9967], ["S", 0.6376, 0.9869, 0.105], ["O", 0.1582, 0.042, 0.449], ["B", 0.1707, 0.0804, 0.3078], ["B", 0.9358, 0.7437, 0.8828], ["O", 0.1148, 0.1626, 0.2973], ["B", 0.59, 0.0764, 0.51], ["B", 0.6355, 0.5187, 0.7713], ["O", 0.179, 0.571, 0.6505], ["O", 0.9967, 0.8166, 0.7794], ["O", 0.778, 0.4567, 0.4995], ["B", 0.0129, 0.2594, 0.5786], ["B", 0.4135, 0.8177, 0.3117], ["B", 0.5034, 0.5697, 0.68], ["B", 0.8418, 0.5622, 0.8214], ["O", 0.9479, 0.2084, 0.7086], ["B", 0.4686, 0.5751, 0.8072], ["B", 0.568, 0.4605, 0.2147], ["O", 0.4198, 0.1356, 0.8743], ["O", 0.4291, 0.358, 0.2079], ["B", 0.9243, 0.0858, 0.8193], ["O", 0.2372, 0.1228, 0.208], ["B", 0.0482, 0.9772, 0.4783], ["O", 0.2864, 0.2884, 0.4649], ["B", 0.5838, 0.6112, 0.4517], ["B", 0.5795, 0.7267, 0.3119], ["O", 0.6593, 0.4193, 0.2292], ["O", 0.1357, 0.0227, 0.8244], ["B", 0.2536, 0.5601, 0.3276], ["B", 0.6997, 0.5104, 0.5927], ["O", 0.4522, 0.9888, 0.5196], ["O", 0.2488, 0.2076, 0.8806], ["O", 0.6372, 0.6868, 0.6784], ["O", 0.9443, 0.1723, 0.6142], ["O", 0.0891, 0.6439, 0.5906], ["O", 0.4309, 0.4894, 0.8446], ["O", 0.7486, 0.0502, 0.6629], ["O", 0.9055, 0.6179, 0.8629], ["O", 0.1541, 0.3471, 0.5821], ["B", 0.5813, 0.3989, 0.6957], ["O", 0.8718, 0.319, 0.4716], ["O", 0.7174, 0.8434, 0.2128], ["O", 0.923, 0.0254, 0.2482], ["B", 0.0041, 0.8952, 0.5581], ["B", 0.7556, 0.6973, 0.6592], ["B", 0.9921, 0.8782, 0.6399], ["O", 0.0395, 0.2766, 0.2447], ["O", 0.9617, 0.9219, 0.5994], ["O", 0.4863, 0.3663, 0.8998], ["O", 0.1678, 0.4189, 0.7095], ["B", 0.9605, 0.2903, 0.4954], ["O", 0.9368, 0.2675, 0.5422], ["B", 0.0071, 0.7487, 0.2165], ["O", 0.4058, 0.9367, 0.3193], ["B", 0.0195, 0.9419, 0.798], ["B", 0.7073, 0.0448, 0.7857], ["B", 0.3512, 0.9021, 0.5491], ["B", 0.5648, 0.816, 0.8214], ["O", 0.1626, 0.4422, 0.3045], ["B", 0.3601, 0.1467, 0.3694], ["O", 0.6462, 0.6924, 0.2795], ["O", 0.3909, 0.5889, 0.6774], ["O", 0.5376, 0.1329, 0.6127], ["B", 0.6901, 0.5092, 0.5081], ["O", 0.7129, 0.2787, 0.8672], ["B", 0.0249, 0.157, 0.2632], ["B", 0.1856, 0.6073, 0.6055], ["O", 0.6731, 0.7526, 0.4546], ["B", 0.1206, 0.4145, 0.2594], ["O", 0.6581, 0.3701, 0.5952], ["O", 0.3783, 0.1882, 0.4142], ["B", 0.2231, 0.9329, 0.6801], ["B", 0.7896, 0.8412, 0.4788], ["O", 0.167, 0.5194, 0.2276], ["B", 0.7603, 0.3278, 0.4901], ["O", 0.9527, 0.4167, 0.7287], ["B", 0.8066, 0.0693, 0.6199], ["B", 0.7075, 0.7396, 0.8751], ["O", 0.6869, 0.5612, 0.551], ["O", 0.5399, 0.8253, 0.3028], ["O", 0.7184, 0.5604, 0.8101], ["B", 0.9614, 0.5303, 0.7508], ["O", 0.2718, 0.5941, 0.5733], ["O", 0.9193, 0.9804, 0.7915], ["O", 0.4579, 0.1609, 0.2296], ["B", 0.2069, 0.3375, 0.4837], ["O", 0.1034, 0.8746, 0.2037], ["O", 0.6803, 0.0244, 0.5076], ["B", 0.1402, 0.1273, 0.8523], ["O", 0.9132, 0.6314, 0.2268], ["B", 0.1714, 0.9965, 0.2302], ["B", 0.7467, 0.2506, 0.2982], ["O", 0.7548, 0.076, 0.216], ["B", 0.6599, 0.7137, 0.2324], ["O", 0.7229, 0.9858, 0.5853], ["B", 0.2475, 0.5239, 0.679], ["O", 0.9916, 0.7642, 0.553], ["B", 0.5128, 0.49, 0.8807], ["O", 0.7487, 0.595, 0.6306], ["O", 0.066, 0.2787, 0.4739], ["B", 0.4242, 0.0097, 0.627], ["O", 0.3076, 0.5426, 0.3686], ["O", 0.526, 0.5447, 0.7696], ["O", 0.0321, 0.6607, 0.7307], ["O", 0.1661, 0.9829, 0.2768], ["O", 0.6247, 0.6131, 0.8966], ["O", 0.2912, 0.6925, 0.3125], ["O", 0.06, 0.8242, 0.9047], ["O", 0.6608, 0.8179, 0.8522], ["B", 0.7272, 0.9647, 0.539], ["O", 0.5948, 0.2968, 0.6739], ["O", 0.1297, 0.9135, 0.6454], ["O", 0.4764, 0.1671, 0.3447], ["O", 0.2739, 0.4537, 0.5121], ["O", 0.8867, 0.8067, 0.6714], ["O", 0.8506, 0.8014, 0.8787], ["O", 0.1807, 0.9056, 0.7249], ["O", 0.0653, 0.9977, 0.5252], ["O", 0.6085, 0.5983, 0.2047], ["O", 0.3663, 0.8995, 0.5965], ["O", 0.4638, 0.5611, 0.4263], ["O", 0.7125, 0.0712, 0.7399], ["B", 0.0682, 0.7934, 0.7451], ["O", 0.8564, 0.3623, 0.2958], ["B", 0.5021, 0.0763, 0.3209], ["O", 0.9014, 0.5082, 0.7933], ["O", 0.6129, 0.518, 0.4731], ["O", 0.3626, 0.9941, 0.6694], ["B", 0.1016, 0.7395, 0.5581], ["B", 0.0231, 0.3504, 0.7153], ["B", 0.3845, 0.2336, 0.8844], ["B", 0.2347, 0.4657, 0.5553], ["B", 0.7971, 0.982, 0.2259], ["O", 0.031, 0.1557, 0.8502], ["B", 0.4425, 0.5922, 0.3827], ["B", 0.2715, 0.1723, 0.4429], ["O", 0.6314, 0.2121, 0.4987], ["O", 0.5836, 0.9387, 0.8032], ["O", 0.7798, 0.8835, 0.523], ["O", 0.2198, 0.8164, 0.5317], ["B", 0.3782, 0.217, 0.215], ["O", 0.5558, 0.6627, 0.3539], ["O", 0.4551, 0.6922, 0.8054], ["O", 0.4879, 0.4372, 0.6795], ["O", 0.2313, 0.0972, 0.3498], ["B", 0.5961, 0.2683, 0.6282], ["O", 0.9187, 0.888, 0.4594], ["O", 0.8217, 0.1202, 0.8147], ["O", 0.661, 0.4553, 0.735], ["B", 0.8063, 0.1142, 0.7043], ["O", 0.6326, 0.1266, 0.3003], ["H", 0.5556, 0.2374, 0.232], ["H", 0.6627, 0.0318, 0.202], ["H", 0.1382, 0.4822, 0.1969], ["H", 0.7586, 0.4939, 0.2323], ["H", 0.7677, 0.2374, 0.8561], ["H", 0.7577, 0.3272, 0.8953], ["H", 0.5217, 0.1737, 0.8761], ["H", 0.1228, 0.7872, 0.9026]]}, "definitions": "The barrier for holes is the channel's valence edge less the insulator's, and that for electrons is the insulator's conduction edge less the channel's. By our own rule, the glass's valence edge passes over one filled level for every 20 anions, which in oxides usually puts it 0.2 to 0.7 eV under the highest, and with nitrogen can put it further. Its conduction edge passes over up to as many empty levels that are spread over fewer than ten atoms.", "notes_on_the_results": {"caveats": ["The barriers rest on the dipoles of the film's faces, which the potential and the assumed amount of hydrogen set, and the standard errors leave that out. The potential feels no long-range field, and nothing keeps a film unpolarised. So a stack's barriers are for the film's middle, between faces whose own can differ by up to 1 eV in the stacks that count. An insulator that is grown on a sheet may meet it quite differently, and its screening of the sheet's gap isn't included."]}, "run_times": ["r²SCAN and HSE06 on the channel in our DFT code, 2 runs (3 to 12 atoms): 22 to 28 s each on 16 vCPUs (AMD EPYC, Intel Xeon).", "melt, quench and vibrations of the glass with PET-MAD, 6 runs (130 atoms): 1,594 to 1,760 s each on 4 vCPUs (Intel Xeon).", "r²SCAN relaxation of the glass in our DFT code, 6 runs (130 atoms): 505 to 1,236 s each on 16 vCPUs (AMD EPYC, Intel Xeon).", "levels of the glass in our DFT code, once with HSE06 and twice with dielectric-dependent PBE0, 6 runs (130 atoms): 222 to 370 s each on 16 vCPUs (AMD EPYC, Intel Xeon).", "melt and quench of the film with PET-MAD, 16 runs (157 atoms): 2,784 to 7,481 s each on 4 vCPUs (AMD EPYC).", "relaxation of the sheet on the film with PET-MAD and D3, 16 runs (193 atoms): 373 to 783 s each on 4 vCPUs (AMD EPYC, Intel Xeon).", "r²SCAN+rVV10 relaxation of the stack in our DFT code, 16 runs (193 atoms): 59 to 143 s each on 16 vCPUs (AMD EPYC, Intel Xeon)."]}